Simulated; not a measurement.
{"material": "amorphous B₀.₅Ga₀.₅O₁.₀₉N₀.₂₇ on 4H-SiC", "family": "amorphous insulators on GaN and silicon carbide", "design": {"channel": "4H-SiC", "host": "Ga", "guest": "B", "share": 0.5, "nitrogen": 0.2}, "what": "one cell of amorphous B₀.₅Ga₀.₅O₁.₀₉N₀.₂₇", "formula": "Ga28B28N16O60", "method": "Quenched from the melt with the learned potential PET-MAD, which also gave the vibrations, and relaxed with its cell in r²SCAN (our DFT code). The gap with vibrations is from one snapshot, so its difference from the gap at rest is noisy. A gap is at Γ. It passes over one filled level for every 20 anions, and up to as many empty ones that are spread over fewer than ten atoms. The optical permittivity is from r²SCAN in VASP.", "check_against_measurements": {"summary": "Barriers for holes were compared with 18 photoemission values from three groups, mostly of simple oxides on GaN. A change of insulator within one group's values was 0.63 eV off, against 1.03 eV for predicting no change, but among the metal oxides alone it was hardly better than predicting no change. Barriers for electrons failed the same check (1.6 eV off, no better than no change), and oxynitrides, the interface's own dipole and the other properties are unchecked.", "properties": {"barrier for holes": {"bar": "missed, with an error in a change of 0.63 eV, where 0.5 was allowed and predicting no change gives 1.03", "least_change_taken_as_resolved": "0.65 eV"}}, "failed": {"barrier for electrons": "an error in a change of 1.63 eV, against a bar of 0.50 and 1.60 for predicting no change"}}, "known_limit": "Against 12 measured cases on GaN and SiC, ten of this method's conduction edges were within about 0.8 eV, as often high as low. MgO's was about 3 eV too low, and that of an oxide of Al and Ti 1.5 eV too high. So a change in the barrier for electrons between insulators was no better than predicting none.", "caveats": ["By our own rule, a cell is partly crystallised if its cations' strongest Bragg peak is over half a perfect crystal's. Glassy ones have 0.15 to 0.4 of it, and some lie between.", "The hybrid's gaps of these glasses can miss those of real films by about 2 eV either way. Silica's is 9.9 eV against a measured 8.9 (Afanas'ev and Stesmans, 2000), and MgO's barriers on GaN are 2.3 eV for holes and 0.1 for electrons, against a measured 1.2 and 2.8 (Supardan and colleagues, 2019)."], "quench_ps": 14.4, "partly_crystallised": false, "density_g_cm3": 3.366, "optical_permittivity_zz": 2.91, "gap_ev": {"r2scan": 2.958, "hse06": 4.02, "dielectric_dependent_pbe0": 5.632, "dielectric_dependent_pbe0_with_vibrations": 5.33}, "cations": {"B": {"anions_around": 3.071, "median_bond_angstrom": 1.393}, "Ga": {"anions_around": 4.286, "median_bond_angstrom": 1.902}}, "largest_force_left_ev_angstrom": 0.038, "structure_from_learned_potential": {"lattice_angstrom": [[12.029, 0.0, 0.0], [0.0, 12.029, 0.0], [0.0, 0.0, 12.029]], "sites_fractional": [["O", 0.8559, 0.7819, 0.0436], ["B", 0.72, 0.0184, 0.584], ["B", 0.7589, 0.8264, 0.0846], ["Ga", 0.6689, 0.2369, 0.5387], ["O", 0.3214, 0.4492, 0.516], ["N", 0.3637, 0.0636, 0.6183], ["O", 0.0914, 0.1823, 0.56], ["O", 0.2705, 0.6048, 0.4015], ["B", 0.2465, 0.3603, 0.5017], ["O", 0.9767, 0.3356, 0.9309], ["B", 0.9651, 0.4376, 0.9866], ["O", 0.5815, 0.3354, 0.6304], ["O", 0.715, 0.5817, 0.6209], ["Ga", 0.0362, 0.0826, 0.7829], ["N", 0.7412, 0.8587, 0.3413], ["N", 0.0082, 0.9743, 0.6782], ["O", 0.0114, 0.7702, 0.7885], ["Ga", 0.1982, 0.497, 0.9499], ["B", 0.2077, 0.1623, 0.1556], ["O", 0.0385, 0.5222, 0.9586], ["O", 0.8844, 0.2515, 0.6723], ["O", 0.6814, 0.1174, 0.631], ["Ga", 0.8243, 0.3433, 0.3688], ["O", 0.7088, 0.9259, 0.6466], ["O", 0.931, 0.7183, 0.2161], ["B", 0.3597, 0.6144, 0.051], ["N", 0.8819, 0.1957, 0.0503], ["O", 0.5502, 0.1828, 0.7596], ["B", 0.9349, 0.687, 0.5434], ["Ga", 0.7022, 0.9791, 0.2517], ["B", 0.4102, 0.0535, 0.975], ["Ga", 0.4016, 0.8543, 0.07], ["O", 0.0434, 0.7312, 0.0505], ["Ga", 0.0956, 0.9752, 0.2747], ["Ga", 0.9054, 0.8489, 0.7024], ["O", 0.1553, 0.6166, 0.245], ["B", 0.5017, 0.4626, 0.016], ["B", 0.8193, 0.5486, 0.6516], ["N", 0.5851, 0.0867, 0.2483], ["B", 0.2751, 0.9809, 0.6115], ["O", 0.4896, 0.925, 0.177], ["O", 0.9128, 0.6101, 0.6296], ["Ga", 0.0433, 0.7044, 0.3203], ["B", 0.8671, 0.3598, 0.6168], ["Ga", 0.3943, 0.1163, 0.7533], ["O", 0.7997, 0.8797, 0.8101], ["O", 0.9719, 0.384, 0.5623], ["Ga", 0.316, 0.1071, 0.4719], ["O", 0.2426, 0.6208, 0.0431], ["B", 0.6881, 0.7662, 0.3655], ["O", 0.5699, 0.5767, 0.2463], ["O", 0.2791, 0.2575, 0.1574], ["O", 0.4052, 0.2853, 0.7149], ["Ga", 0.1766, 0.7412, 0.1377], ["O", 0.9223, 0.1688, 0.8489], ["B", 0.929, 0.2343, 0.9501], ["Ga", 0.3037, 0.3942, 0.7464], ["B", 0.251, 0.6933, 0.8185], ["Ga", 0.6522, 0.4648, 0.5524], ["Ga", 0.1299, 0.8797, 0.7779], ["O", 0.6639, 0.0271, 0.8112], ["Ga", 0.8292, 0.322, 0.1238], ["O", 0.833, 0.4426, 0.6939], ["O", 0.6674, 0.7705, 0.1087], ["O", 0.393, 0.5076, 0.0239], ["O", 0.4715, 0.3011, 0.2341], ["N", 0.2155, 0.9882, 0.5046], ["O", 0.2833, 0.4649, 0.2592], ["O", 0.0982, 0.9894, 0.8906], ["B", 0.5927, 0.5771, 0.3526], ["Ga", 0.6125, 0.2535, 0.2613], ["O", 0.3413, 0.7011, 0.7537], ["N", 0.8981, 0.7982, 0.5542], ["O", 0.1457, 0.3898, 0.4431], ["O", 0.2995, 0.2671, 0.4352], ["B", 0.7204, 0.9414, 0.7631], ["O", 0.1276, 0.8243, 0.2717], ["O", 0.737, 0.2125, 0.8004], ["N", 0.2343, 0.3676, 0.8819], ["O", 0.5885, 0.1942, 0.4145], ["N", 0.4267, 0.7036, 0.0831], ["N", 0.7393, 0.3309, 0.2436], ["O", 0.4316, 0.0675, 0.3812], ["O", 0.8874, 0.4478, 0.0662], ["O", 0.2154, 0.3227, 0.6225], ["Ga", 0.0621, 0.6813, 0.9012], ["O", 0.6431, 0.6778, 0.3994], ["Ga", 0.1427, 0.9872, 0.0374], ["N", 0.455, 0.1002, 0.0779], ["B", 0.5293, 0.1071, 0.3589], ["B", 0.5155, 0.2785, 0.7042], ["O", 0.2501, 0.9149, 0.6989], ["O", 0.5918, 0.5282, 0.022], ["O", 0.3901, 0.5133, 0.7255], ["O", 0.919, 0.1974, 0.3903], ["B", 0.843, 0.2166, 0.7688], ["O", 0.5751, 0.4933, 0.4264], ["O", 0.4195, 0.9443, 0.95], ["O", 0.7621, 0.9447, 0.1085], ["O", 0.5062, 0.3493, 0.0036], ["O", 0.838, 0.0712, 0.2639], ["Ga", 0.4303, 0.2519, 0.0874], ["B", 0.5029, 0.035, 0.1645], ["B", 0.1501, 0.2304, 0.6467], ["O", 0.2404, 0.8747, 0.0851], ["Ga", 0.0317, 0.2819, 0.455], ["O", 0.9615, 0.4017, 0.3473], ["B", 0.3656, 0.6134, 0.6828], ["B", 0.3184, 0.5606, 0.4946], ["B", 0.9409, 0.7426, 0.108], ["N", 0.9799, 0.9984, 0.3945], ["N", 0.0013, 0.6432, 0.4534], ["N", 0.7692, 0.3523, 0.5155], ["Ga", 0.0681, 0.0108, 0.5355], ["B", 0.6585, 0.1325, 0.7608], ["O", 0.2035, 0.7783, 0.8773], ["N", 0.185, 0.0948, 0.2447], ["B", 0.2392, 0.5574, 0.302], ["N", 0.3549, 0.129, 0.8984], ["Ga", 0.329, 0.3261, 0.2924], ["Ga", 0.8572, 0.898, 0.4461], ["Ga", 0.5723, 0.651, 0.1113], ["O", 0.3574, 0.6353, 0.571], ["B", 0.9114, 0.0903, 0.3528], ["Ga", 0.0181, 0.4937, 0.4594], ["O", 0.771, 0.0245, 0.4863], ["O", 0.0137, 0.9736, 0.1248], ["Ga", 0.2355, 0.2211, 0.9176], ["Ga", 0.8843, 0.0509, 0.1104], ["O", 0.1456, 0.1881, 0.7527], ["O", 0.1676, 0.1455, 0.0421], ["O", 0.185, 0.5969, 0.8256]]}, "structure_after_r2scan": {"lattice_angstrom": [[12.137, -0.212, -0.292], [-0.212, 11.976, 0.475], [-0.292, 0.475, 11.699]], "sites_fractional": [["O", 0.8588, 0.7965, 0.0467], ["B", 0.7061, 0.9922, 0.5739], ["B", 0.7589, 0.8328, 0.0767], ["Ga", 0.6923, 0.2188, 0.5411], ["O", 0.3187, 0.4551, 0.557], ["N", 0.3245, 0.0747, 0.5934], ["O", 0.0859, 0.1746, 0.5526], ["O", 0.2926, 0.6098, 0.4179], ["B", 0.2515, 0.3606, 0.5077], ["O", 0.9981, 0.3374, 0.9269], ["B", 0.9926, 0.4349, 0.9849], ["O", 0.6085, 0.3088, 0.6372], ["O", 0.7242, 0.5622, 0.6167], ["Ga", 0.0224, 0.0761, 0.7879], ["N", 0.7257, 0.8554, 0.3416], ["N", 0.9972, 0.9681, 0.6865], ["O", 0.0218, 0.7648, 0.8117], ["Ga", 0.222, 0.4869, 0.9231], ["B", 0.2169, 0.1794, 0.17], ["O", 0.0757, 0.5159, 0.9684], ["O", 0.8403, 0.2222, 0.6509], ["O", 0.6596, 0.0824, 0.6208], ["Ga", 0.8269, 0.3588, 0.3525], ["O", 0.6938, 0.8895, 0.6293], ["O", 0.9333, 0.727, 0.229], ["B", 0.34, 0.6373, 0.0601], ["N", 0.882, 0.1988, 0.0397], ["O", 0.5436, 0.1449, 0.7542], ["B", 0.9402, 0.6778, 0.5587], ["Ga", 0.6848, 0.9776, 0.2375], ["B", 0.4051, 0.0619, 0.9675], ["Ga", 0.4073, 0.8631, 0.0739], ["O", 0.0462, 0.7478, 0.0651], ["Ga", 0.1151, 0.9824, 0.3195], ["Ga", 0.9064, 0.8276, 0.7147], ["O", 0.1572, 0.6257, 0.2695], ["B", 0.4649, 0.4827, 0.996], ["B", 0.8256, 0.528, 0.6572], ["N", 0.5841, 0.102, 0.2449], ["B", 0.2513, 0.978, 0.5875], ["O", 0.512, 0.9371, 0.1739], ["O", 0.9186, 0.5959, 0.6502], ["Ga", 0.0474, 0.71, 0.3372], ["B", 0.8629, 0.3457, 0.6057], ["Ga", 0.3774, 0.1086, 0.7333], ["O", 0.7887, 0.8432, 0.805], ["O", 0.9738, 0.3629, 0.5675], ["Ga", 0.2913, 0.1156, 0.4285], ["O", 0.2297, 0.6571, 0.0608], ["B", 0.6614, 0.768, 0.3696], ["O", 0.5907, 0.5714, 0.2415], ["O", 0.2812, 0.2804, 0.1623], ["O", 0.4253, 0.2824, 0.7066], ["Ga", 0.1797, 0.7605, 0.1599], ["O", 0.9247, 0.1809, 0.8376], ["B", 0.9358, 0.241, 0.9415], ["Ga", 0.332, 0.3951, 0.7286], ["B", 0.2745, 0.715, 0.8263], ["Ga", 0.6552, 0.4474, 0.5487], ["Ga", 0.1289, 0.884, 0.7844], ["O", 0.6348, 0.9668, 0.7955], ["Ga", 0.8365, 0.3214, 0.11], ["O", 0.8378, 0.4154, 0.6931], ["O", 0.666, 0.7728, 0.0874], ["O", 0.357, 0.532, 0.013], ["O", 0.4799, 0.3206, 0.2255], ["N", 0.1854, 0.9831, 0.4777], ["O", 0.3007, 0.4956, 0.2602], ["O", 0.0973, 0.9883, 0.9001], ["B", 0.5823, 0.5754, 0.3523], ["Ga", 0.619, 0.2644, 0.2549], ["O", 0.3717, 0.7155, 0.7753], ["N", 0.8999, 0.787, 0.5612], ["O", 0.1503, 0.3983, 0.4486], ["O", 0.311, 0.2924, 0.4325], ["B", 0.703, 0.8946, 0.7504], ["O", 0.1333, 0.8337, 0.2893], ["O", 0.7356, 0.138, 0.8052], ["N", 0.2369, 0.3645, 0.8487], ["O", 0.5947, 0.2004, 0.4127], ["N", 0.424, 0.711, 0.0961], ["N", 0.7434, 0.3442, 0.2206], ["O", 0.4293, 0.0808, 0.3752], ["O", 0.9094, 0.4469, 0.0538], ["O", 0.2266, 0.2993, 0.6183], ["Ga", 0.0983, 0.6836, 0.9327], ["O", 0.601, 0.6834, 0.4016], ["Ga", 0.1421, 0.995, 0.0517], ["N", 0.4402, 0.1132, 0.075], ["B", 0.5295, 0.1171, 0.3567], ["B", 0.5297, 0.2534, 0.7014], ["O", 0.2312, 0.9033, 0.6779], ["O", 0.557, 0.5448, 0.0046], ["O", 0.4093, 0.5226, 0.7663], ["O", 0.9184, 0.2028, 0.3727], ["B", 0.8262, 0.184, 0.7624], ["O", 0.5603, 0.4873, 0.4295], ["O", 0.4337, 0.9564, 0.9499], ["O", 0.7594, 0.9489, 0.1013], ["O", 0.4587, 0.3715, 0.9798], ["O", 0.825, 0.0766, 0.2546], ["Ga", 0.4203, 0.2644, 0.0871], ["B", 0.5036, 0.0509, 0.1613], ["B", 0.1512, 0.2158, 0.6414], ["O", 0.2515, 0.8945, 0.1029], ["Ga", 0.0318, 0.2851, 0.4426], ["O", 0.9669, 0.4156, 0.3476], ["B", 0.3889, 0.6236, 0.7131], ["B", 0.332, 0.5683, 0.5216], ["B", 0.9438, 0.7563, 0.1165], ["N", 0.9659, 0.0002, 0.3941], ["N", 0.0092, 0.6395, 0.4743], ["N", 0.7719, 0.3545, 0.4995], ["Ga", 0.0485, 0.0117, 0.5392], ["B", 0.6416, 0.0787, 0.7513], ["O", 0.2291, 0.7974, 0.8819], ["N", 0.1974, 0.1181, 0.2752], ["B", 0.25, 0.5711, 0.3167], ["N", 0.3393, 0.1215, 0.8805], ["Ga", 0.3477, 0.3558, 0.2898], ["Ga", 0.8495, 0.8908, 0.4455], ["Ga", 0.5676, 0.6555, 0.104], ["O", 0.3757, 0.6417, 0.5952], ["B", 0.9018, 0.0937, 0.3443], ["Ga", 0.0262, 0.4904, 0.4756], ["O", 0.7682, 0.0173, 0.4846], ["O", 0.0195, 0.99, 0.1391], ["Ga", 0.2311, 0.2182, 0.8996], ["Ga", 0.8851, 0.0512, 0.1112], ["O", 0.1365, 0.177, 0.753], ["O", 0.1828, 0.1501, 0.0556], ["O", 0.2047, 0.6188, 0.8303]]}, "run_times": ["r²SCAN and HSE06 on the channel's crystal in our DFT code (8 atoms): 8 s on 16 vCPUs (Intel Xeon).", "melt, quench and vibrations of the glass with PET-MAD, 6 runs (132 atoms): 2,709 to 4,520 s each on 4 vCPUs (AMD EPYC).", "r²SCAN relaxation of the glass in our DFT code, 6 runs (132 atoms): 322 to 1,411 s each on 16 vCPUs (Intel Xeon).", "levels of the glass in our DFT code, once with HSE06 and twice with dielectric-dependent PBE0, 6 runs (132 atoms): 458 to 920 s each on 16 vCPUs (Intel Xeon).", "melt and quench of the insulator on the channel with PET-MAD, 10 runs (302 atoms): 1,261 to 3,010 s each on 16 vCPUs (AMD EPYC, Intel Xeon).", "r²SCAN relaxation of the stack in our DFT code, 10 runs (398 atoms): 265 to 809 s each on 16 vCPUs (Intel Xeon)."]}